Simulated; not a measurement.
{"formula": "Rb2CuBr3Cl", "space_group": "Immm", "property": "magnetic ground state among collinear orders", "method": {"name": "r²SCAN+U+rVV10 (U = 3 eV on Cu)", "program": "dft", "known_error": "It can choose the wrong order, or give one to a crystal that really has none, and on three antiferromagnets of divalent Cu in our tests, r²SCAN with a U made the strongest coupling 1.3 to 1.9 times the measured one. Its competing phases and elements may have used any of our builds. Put on one zero, their energies agreed within 0.13 meV per atom in nine of ten, but about one magnetic run in fifty ended in another state."}, "notes": ["The moments are spins alone, and a site's is that within a sphere whose radius is about 0.4 of its atom's shortest bond.", "A label such as Br1 counts that element's sites, in the structure's order."], "caution": "Some of these results are doubtful; see the notes after them.", "structure": {"cell": {"a": 4.997, "b": 5.139, "c": 16.402}, "sites": [["Rb", "4i", 0, 0, 0.3622], ["Cu", "2a", 0, 0, 0], ["Br", "2d", 0.5, 0, 0.5], ["Br", "4i", 0, 0, 0.154], ["Cl", "2b", 0, 0.5, 0.5]], "relaxed_in": "r²SCAN+U+rVV10 (U = 3 eV on Cu)", "starting_structure": "a calculated one from the Alexandria database"}, "values": {"magnetic_order": "ferromagnetic", "kind_of_order_is_decided_in_this_method": false, "net_moment_μB_per_formula_unit": 0.98, "magnetisation_T": 0.054, "site_moments_μB": {"Cu": 0.46, "Br1": 0.11, "Br2": 0.1, "Cl": 0.1}, "spin_polarisation_at_fermi_level_percent": -57, "list_of_orders": [{"order": "spins opposed in none of the Cu–Cu pairs at 5.00 Å, none at 5.14 Å and half at 8.95 Å", "energy_meV_per_magnetic_atom": -0.6}, {"order": "spins opposed in none of the Cu–Cu pairs at 5.00 Å, none at 5.14 Å and all at 8.95 Å", "energy_meV_per_magnetic_atom": -0.4}, {"order": "parallel spins", "energy_meV_per_magnetic_atom": 0}, {"order": "spins opposed in none of the Cu–Cu pairs at 5.00 Å, half at 5.14 Å and 3/4 at 8.95 Å", "energy_meV_per_magnetic_atom": 2.8}, {"order": "spins opposed in all of the Cu–Cu pairs at 5.00 Å, all at 5.14 Å and half at 8.95 Å", "energy_meV_per_magnetic_atom": 42}]}, "ground_state": {"method": "r²SCAN+U+rVV10", "program": "dft", "energy_above_hull_meV_per_atom": 31}, "notes_on_the_results": {"notes": ["By their coarse meshes of k-points, the list's energies can be several meV off.", "The polarisation is averaged over about 0.1 eV, and is negative since it favours the minority spin.", "The magnetic order is undecided, since the lowest states are too close to rank with confidence. One of them has opposed spins and no net moment, and the values are for another. The pairs that Br or Cl bridges at over 140° are Cu–Cl–Cu at 5.00 Å (180°); and Cu–Br–Cu at 5.14 Å (180°).", "This is the lowest state found from eight collinear starts. The list's distances and energies, per Cu, are from rougher runs with fewer k-points, on the structure relaxed from parallel spins. With the full k-points, and relaxed only where that promised a gain, the best other state lies 0.2 meV per Cu higher. The list leaves out further states, from +24 up.", "The electrons with a U may settle in several states, and this is the lowest that a search found in this cell.", "It isn't a half-metal: the majority spin has a gap of 3.64 eV, but the Fermi level lies 0.06 eV below it.", "The crystal comes out as a metal with its U, which suits insulators: a U favours moments, and an order of charges or orbitals that would open a gap can be missed."]}}